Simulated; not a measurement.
{"formula": "CaBi2RuO8", "space_group": "P2/m", "property": "lattice thermal conductivity", "of": {"temperature_K": 600}, "method": {"name": "the phonons' Boltzmann equation with three-phonon, four-phonon and isotope scattering but none by electrons or spins, and wave-like tunnelling between branches, on forces from r²SCAN", "program": "The DFT code, phono3py 4.13 and FourPhonon 1.3, with our own scripts for the force constants", "known_error": "In our tests near 300 K, some in PBEsol, crystals that were too anharmonic for this method or had imaginary modes came out at 0.3 to 4 times the measured value."}, "notes": ["The crystal is taken as perfectly ordered, and any mixing of its elements on one kind of site, as in a solid solution, would usually lower the conductivity, and greatly if their masses differ widely.", "The forces are those of the antiferromagnetic state that was calculated, at 0 K. Heat that the spins carry is left out, and so is their scattering of phonons. That scattering would lower the lattice's part, above all where the spins are disordered. In r²SCAN the crystal has no gap, or one of under 0.1 eV. Heat that electrons carry, which is most of a good metal's, is left out, and so is their scattering of phonons. In our test, InAs, InSb and black phosphorus, whose calculated gaps are under 0.1 eV, came within 13% of their measured conductivities. Cu, TiC and θ-TaN came within 15% of the lattice's part in published calculations that have that scattering, but W was 4 times as high. Al was about 2 to 3.5 times as high as published even without it. TiN, HfN, TaC and NbC, which were checked for their high values, were 4 to 9 times as high as published lattice parts.", "An element's sites are numbered in the order in which the structure lists them.", "The supercells' electrons are smeared by 0.2 eV, which weakens any anomaly that comes from the Fermi surface.", "Wavevectors q are in the reciprocal axes of the conventional cell.", "The vibrations are calculated without spin–orbit coupling, which can shift them with such heavy atoms.", "The remaining notes are on the crystal's structure and ground state.", "Without a U, r²SCAN can turn an insulating oxide or halide with moments into a metal.", "The magnetic orders were compared without spin–orbit coupling, which is strong on Ru, and can change which is lowest.", "r²SCAN can give a metal moments that are too large, or that the real one lacks, and can choose the wrong order."], "caution": "Some of these results are doubtful; see the notes after them.", "structure": {"cell": {"a": 4.887, "b": 6.739, "c": 4.892, "beta": 91.77}, "sites": [["Ca", "1a", 0, 0, 0], ["Bi", "2l", 0.5, 0.2537, 0.5], ["Ru", "1b", 0, 0.5, 0], ["O", "2m", 0.3157, 0, 0.6806], ["O", "2n", 0.2836, 0.5, 0.7112], ["O", "4o", 0.1905, 0.2832, 0.1867]], "relaxed_in": "r²SCAN", "starting_structure": "a calculated one from the Alexandria database"}, "values": {"conductivity_W_per_m_K": null}, "ground_state": {"method": "r²SCAN", "program": "dft", "energy_above_hull_meV_per_atom": 94, "magnetic_order": "antiferromagnetic"}, "notes_on_the_results": {"notes": ["The conductivity isn't settled, since at 600 K the calculated widths of its phonons are on average 9.6% of their frequencies, and we trust this perturbation theory only up to 8%. Without four-phonon scattering, whose calculated rates are unsure once they are so high, the mean width would be 6.4%. The fitted force constants give no imaginary phonon.", "The solution itself came to 2.15 W/(m K), as a mean over directions. That and the figures below may be far off, and count as no values. In our tests, crystals that were too anharmonic mostly came out at 0.4 to 0.9 times their measured conductivities, but CuI at 4 times. The force constants were fitted to the forces in 58 randomly displaced supercells, without the long-range forces of Born charges, which need a gap.", "By direction, the solution came to 2.06 W/(m K) along a, 2.34 along b and 2.05 along c, and its principal values are 1.83, 2.30 and 2.34. The lowest lies 43° from c.", "The heat capacity is 2.92 MJ/(m³ K). In displacements as large as classical thermal motion's, the cubic forces are 23% of the harmonic ones. The strongest bonds set that figure, which says little of a loosely held atom. Over all the modes, most of which carry little heat, the phonons' widths are on average 9.6% of their frequencies, and would be 6.4% without four-phonon scattering. Four-phonon collisions make 21% of the scattering of those that carry the heat.", "Half of the heat is carried by phonons below 56 cm⁻¹, and nine tenths below 195, in a spectrum that reaches 644 and whose widest gap runs from 565 to 609. Half is carried by free paths of over 8.4 nm, in modes that hold 0.95% of the heat capacity. Half is carried by phonons that are faster than 2.8 km/s, and half by those that live longer than 2.9 ps. These medians follow whichever modes still carry the heat, so more scattering can raise them.", "By frequency, in steps of 50 cm⁻¹ from zero, the shares of the heat are 41, 32, 10, 7, 3 and 2%, with 4% above 300. By branch, counted from the lowest at each wavevector, the first 6 carry 29, 24, 15, 3, 5 and 4%, and the other 30 together 20%.", "These are the 8 modes with the largest shares of the heat on this mesh of 847 wavevectors, each with its number of equivalent wavevectors, its frequency, speed and lifetime, and their joint share: branch 2 at q = (0, 1/7, 0), ×2, 23 cm⁻¹, 3.1 km/s, 42 ps, 3.1%; branch 1 at q = (0, 0, 1/11), ×2, 18 cm⁻¹, 3.0 km/s, 50 ps, 2.8%; branch 1 at q = (1/11, 0, 0), ×2, 18 cm⁻¹, 3.0 km/s, 45 ps, 2.6%; branch 3 at q = (0, 1/7, 0), ×2, 44 cm⁻¹, 6.1 km/s, 7.4 ps, 2.1%; branch 2 at q = (1/11, 1/7, 1/11), ×4, 42 cm⁻¹, 3.6 km/s, 14 ps, 1.8%; branch 2 at q = (0, 1/7, 1/11), ×4, 34 cm⁻¹, 3.7 km/s, 10 ps, 1.7%; branch 3 at q = (1/11, 0, 0), ×2, 30 cm⁻¹, 5.5 km/s, 8.0 ps, 1.6%; branch 2 at q = (1/11, 1/7, 0), ×4, 35 cm⁻¹, 3.7 km/s, 9.3 ps, 1.5%. The modes nearest Γ also stand for the longer waves that the mesh misses, so their shares, and those of the lowest frequencies, depend on the mesh. The four-phonon rates are sampled at random, so the lifetime and share of a mode that is scattered mostly that way can be far off.", "It would be 28% higher without four-phonon scattering, the same with one isotope of each element, and the same by relaxation times, which treat every collision as resisting the flow. Tunnelling between modes gives 24% of it, or 0.51 W/(m K), which is left out of the shares of the heat above. Our own correction for the longest sound waves, which phono3py's mesh samples poorly, gives 10% of the conductivity. In grains of 100 nm, whose walls scatter every phonon, it is 1.87 W/(m K), or 87% as much. That includes 0.51 W/(m K) of tunnelling, which was calculated again with the walls' scattering added to the modes' widths. Of the heat in those grains, tunnelling aside, half is carried below 64 cm⁻¹ and nine tenths below 216, and the lowest three branches carry 62%. With tunnelling, the conductivity within such a grain is 1.79 W/(m K) along a, 2.02 along b and 1.77 along c. Tunnelling isn't calculated again for the mean values without four-phonon scattering and with one isotope of each element, but is held at 0.51 W/(m K).", "By the fitted force constants, the lowest optical mode at Γ is 65 cm⁻¹, with 100% of its kinetic energy on O (47% on O3 and 31% on O1); and the lowest mode of the waves that double the cell, at q = (1/2, 1/2, 1/2), is 37 cm⁻¹, with 83% of its kinetic energy on Bi. Under 40 cm⁻¹ the fit can be off by tens of cm⁻¹, and can hide a weak instability. A mode can be low because its atoms are heavy, so these shares needn't show which atom is held most loosely.", "At 600 K its phonons are strongly damped. Heat then also shifts their frequencies, which is left out, and can change the value by a third or more.", "A separate calculation of its harmonic spectrum, by frozen waves, found no imaginary mode at its own wavevectors.", "The remaining notes are on the crystal's structure and ground state.", "The crystal's structure is within 0.1 Å of space group Cmmm."]}, "run_times": {"this_property": ["Drawing of randomly displaced supercells: 2 s on 4 vCPUs (AMD EPYC).", "r²SCAN single point, 62 runs (spin-polarised): from 36 s (72 atoms, 18 k-points) to 5.3 min (120 atoms, 36 k-points) on 16 vCPUs (AMD EPYC), summing to 1.9 h.", "phono3py and FourPhonon, phonon Boltzmann transport with three-phonon scattering and randomly sampled four-phonon processes, after a fit of force constants to given forces (12 atoms, 847 three-phonon q-points): 4.9 min on 16 vCPUs (AMD EPYC).", "Together these used 32 vCPU-hours."]}}